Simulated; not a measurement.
{"what": "One Ar atom of 35 eV hits a monolayer of WS₂, along the normal, as an ion from a plasma would", "aimed_at": "a point 0.1 Å from the highest atom, which is S", "series": "Other records change one of the energy, the projectile, the angle, the aim and the surface.", "method": "Born–Oppenheimer dynamics on r²SCAN forces from plane-wave PAW DFT in VASP, at a cutoff of 400 eV, with the PAW files S_GW, W_sv_GW and Ar_GW, the Γ point, Gaussian smearing of 0.08 eV and no dipole correction. Our script moved the atoms by velocity Verlet, with a varying time step. The slab was relaxed in r²SCAN, to forces of 0.01 eV/Å, and starts at rest, with no thermal or zero-point motion. The Ar arrives as a neutral atom with 35 eV far from the surface, and stands for an ion that has been neutralised on its way in. Atoms over 7.1 Å to the side of the first contact have a weak friction, which takes up what would have spread sideways, unless the projectile has touched them or they're off their sites. Spin-polarised states are tried as atoms come loose. They're also tried every 70 steps while a bond is broken. If a trial's state is lower, and the atom or group that gains the moment is loose, that gets the difference back as motion, having been pulled back by too high a state. Otherwise the difference is lost. Whatever comes clear of the slab is taken out of the cell, and its energy is corrected for the rest of its way by calculating it and the slab apart. The run ends 60 fs after the last atom had 1 eV or was on its way out, or at a limit of time or steps. It goes on for up to 510 fs after the hardest collision while a halogen, or a projectile heavier than He, is driven in and most of the energy is potential, since it may then rebound. If a bond has changed, or the slab has gained or lost an atom, it's then relaxed with its back held, which is a sudden quench.", "surface": "The sheet has the bulk crystal's lattice, and hangs free. For this impact it was repeated sideways, to 2.25 times the area. The cell is W₃₆S₇₂, over 313 Å², and 3.1 Å thick.", "known_errors": "This is one trajectory, and no yield or mean. The first collision changes smoothly with the aim and the energy, but what leaves and what damage stays can change wholly with a shift of a few tenths of an Å, as a real surface's vibrations would bring. The surface is undamaged, where one under a plasma is soon disordered. The electrons stay in their ground state, so an ion's neutralisation energy and any heating of the electrons are left out. The usual cells' sizes and frictions were tested with the learned potential NEP89 and a ZBL repulsion, on 780 impacts of Ar at 25 to 75 eV on 13 surfaces, against cells of about 800 to 1,500 atoms, which for the amorphous ones were wider but no deeper. The projectile's fate was the same in 97%, and the energy that it kept differed by a mean 0.4% of the impact's. Where either cell lost an atom off its top, both lost as many in about 70%. The counts of broken bonds differed by 28% of their mean. The sheet has no substrate, which would stiffen it, and could catch or send back what passes through. This sort of impact hasn't been checked against measurements.", "depths": "Depths count down from the host's top, which is the highest atom of its own elements in the slab at rest, outside any loose molecule, and are negative above that. Bonds are judged by distance.", "first_atoms_near_the_line_of_flight_in_r²SCAN": [{"atom": "S", "depth_Å": 0.0, "off_the_line_by_Å": 0.1, "bonded_to": "3 W", "its_shortest_bond_Å": 2.41, "Bader_charge_e": -0.7}, {"atom": "W", "depth_Å": 1.56, "off_the_line_by_Å": 1.73, "bonded_to": "6 S", "its_shortest_bond_Å": 2.41, "Bader_charge_e": 1.41}, {"atom": "W", "depth_Å": 1.56, "off_the_line_by_Å": 1.87, "bonded_to": "6 S", "its_shortest_bond_Å": 2.41, "Bader_charge_e": 1.41}, {"atom": "W", "depth_Å": 1.56, "off_the_line_by_Å": 1.9, "bonded_to": "6 S", "its_shortest_bond_Å": 2.41, "Bader_charge_e": 1.41}], "the_hardest_collision": {"about": "The step with the greatest force on the projectile, before anything had left. Its potential energy counts from the slab at rest and the projectile far away, and is a single point in each method on r²SCAN's structures.", "fs": 22.8, "depth_Å": -1.16, "nearest_atom": "S", "distance_Å": 1.48, "r²SCAN_force_eV_per_Å": 43.3, "the_projectile's_kinetic_energy_eV": 8.76, "potential_energy_eV": {"r²SCAN": 17.11, "r²SCAN+rVV10": 16.93, "PBEsol": 16.31, "RPBE": 17.59}, "the_methods'_spread": "1.28 eV, which is 4% of the impact's energy"}, "afterwards": {"about": "The slab was relaxed in r²SCAN to forces of 0.06 eV/Å, which can leave a few tenths of an eV of strain. The lasting energy is that of this slab, and of each atom or group that was taken out, relaxed and at rest, over the untouched slab's and the free projectile's. The other methods' are single points on r²SCAN's structures. One k-point couples the damage to its periodic images, so each method's value includes +0.02 eV, by which a shifted 2×2 mesh changes r²SCAN's on the same structures. Places are given less the layer's own drift and ripples.", "lasting_energy_eV (negative is downhill)": {"r²SCAN": 11.69, "r²SCAN+rVV10": 12.15, "PBEsol": 12.84, "RPBE": 10.21}, "methods_on_its_sign": "they agree", "starting_places_with_no_like_atom_within_1_Å": "2 S"}, "starting_structure": {"about": "36 atoms at and beneath the first contact, relaxed in r²SCAN. All places are in Cartesian Å, with x and y from the aim, and z from the host's top. The line of flight crosses x = y = 0 at z = 0.00.", "cell": [[-9.512, 16.475, 0.0], [-9.512, -16.475, 0.0], [0.0, 0.0, 17.1]], "r²SCAN_gap_on_these_k-points_eV": 2.03, "atoms": ["S -0.09 -0.03 0.00", "S 3.08 -0.03 0.00", "S 1.49 2.71 0.00", "S 1.49 -2.78 0.00", "S -1.68 2.71 0.00", "S -1.68 -2.78 0.00", "S -3.26 -0.03 0.00", "S 4.66 2.71 0.00", "S 4.66 -2.78 0.00", "S -0.09 5.46 0.00", "S -0.09 -5.53 0.00", "S -4.85 2.71 0.00", "S -4.85 -2.78 0.00", "S 6.25 -0.03 0.00", "S 3.08 5.46 0.00", "W 1.49 0.88 -1.56", "W -0.09 -1.86 -1.56", "W -1.68 0.88 -1.56", "W 3.08 -1.87 -1.56", "W -0.09 3.63 -1.56", "W -3.26 -1.86 -1.56", "W 4.66 0.88 -1.56", "W 3.08 3.63 -1.56", "W 1.49 -4.61 -1.56", "W -3.26 3.63 -1.56", "W -1.68 -4.61 -1.56", "W -4.85 0.88 -1.56", "S -0.09 -0.03 -3.13", "S 3.08 -0.03 -3.13", "S 1.49 2.71 -3.13", "S 1.49 -2.78 -3.13", "S -1.68 2.71 -3.13", "S -1.68 -2.78 -3.13", "S -3.26 -0.03 -3.13", "S 4.66 2.71 -3.13", "S 4.66 -2.78 -3.13"]}, "run_times": ["r²SCAN relaxation in VASP (108 atoms): 1,420 s on 32 vCPUs (Intel Xeon).", "single points of a free atom or molecule in VASP, in several spin states (r²SCAN), 2 runs (1 atoms): 32 to 58 s each on 16 vCPUs (AMD EPYC, Intel Xeon).", "a leg of a r²SCAN trajectory in VASP, 6 runs (109 atoms): 5,825 to 10,574 s each on 32 vCPUs (AMD EPYC, Intel Xeon).", "single points in VASP (r²SCAN, r²SCAN+rVV10, PBEsol, RPBE), 3 runs (106 to 109 atoms): 496 to 2,747 s each on 32 vCPUs (AMD EPYC, Intel Xeon).", "single points of a free atom or molecule in VASP, in several spin states (r²SCAN, r²SCAN+rVV10, PBEsol, RPBE), 2 runs (1 atoms): 54 to 68 s each on 16 vCPUs (AMD EPYC).", "r²SCAN relaxation in VASP, after an impact (106 atoms): 1,868 s on 32 vCPUs (Intel Xeon).", "single point in VASP (r²SCAN), 2 runs (106 to 108 atoms): 779 to 1,304 s each on 32 vCPUs (AMD EPYC, Intel Xeon).", "r²SCAN single point in VASP, with Bader's charges by critic2 (108 atoms): 315 s on 32 vCPUs (AMD EPYC)."]}